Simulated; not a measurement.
{"formula": "Mg2MnRhAs2", "space_group": "Ibam", "property": "plasma frequency and Fermi velocity", "method": {"name": "r²SCAN", "program": "The DFT code and BoltzTraP2 26.3.1", "known_error": "In our tests on 28 metals, its plasma frequencies missed the measured ones by 13% in the median and were mostly too high, most of all in the magnets Fe and FeSn, at 1.7 and 2.6 times the measured."}, "notes": ["BoltzTraP2 interpolated the bands from 3128 irreducible k-points. The sums over the Fermi surface are at 300 K, without spin–orbit coupling, averaged over magnetic domains. The plasma frequency is Drude's, unscreened. All electrons are taken to have one mean free path λ, which isn't calculated. Correlations that make electrons heavier are left out.", "These are the figures of the magnetic order that is given, and can change much with that order.", "The remaining notes are on the crystal's structure and ground state.", "r²SCAN can give a metal moments that are too large, or that the real one lacks, and can choose the wrong order."], "structure": {"cell": {"a": 5.599, "b": 12.639, "c": 5.774}, "sites": [["Mg", "8j", 0.2236, 0.3395, 0], ["Mn", "4a", 0, 0, 0.25], ["Rh", "4b", 0.5, 0, 0.25], ["As", "8j", 0.231, 0.1283, 0]], "relaxed_in": "r²SCAN", "starting_structure": "a calculated one from the Alexandria database"}, "values": {"plasma_frequency_eV": 1.7, "rms_fermi_velocity_1e5_m_per_s": 1.84, "resistivity_times_mean_free_path_1e-16_ohm_m2": 34.0, "lowest_plasma_frequency_eV": 1.53, "highest_plasma_frequency_eV": 1.84, "resistivity_times_mean_free_path_along_best_axis_1e-16_ohm_m2": 29.8, "resistivity_times_mean_free_path_along_worst_axis_1e-16_ohm_m2": 37.9}, "ground_state": {"method": "r²SCAN", "program": "dft", "energy_above_hull_meV_per_atom": 74, "magnetic_order": "antiferromagnetic"}, "notes_on_the_results": {"notes": ["The plasma frequency is 1.84 eV along c, 1.73 along a and 1.53 along b, with a root mean square of 1.70. On their own k-mesh, these sums have 0.56 states per eV and atom at the Fermi level.", "The resistivity times λ is 29.8 × 10⁻¹⁶ Ω m² along c, 35.3 along a and 37.9 along b, with a harmonic mean of 34.0."]}, "run_times": {"this_property": ["r²SCAN single point with band energies, 17 runs (24 atoms, 240 k-points, spin-polarised): from 52 s (bands at 57 k-points) to 6.9 min (bands at 447 k-points) on 16 vCPUs, summing to 63 min.", "BoltzTraP2, band interpolation and Boltzmann transport, 5 runs (24 atoms, 12 bands): from 2 s (57 irreducible k-points) to 59 s (3,128 irreducible k-points) on 4 vCPUs (AMD EPYC), summing to 73 s.", "Together these used 17 vCPU-hours."]}}